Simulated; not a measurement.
{"material": "amorphous Zn₄₈Hf₂₆Sn₁₆Ga₁₀ oxide", "family": "amorphous oxide semiconductors", "design": {"base": "Zn", "second": "Sn", "second_percent": 16, "third": "Ga", "third_percent": 10, "fourth": "Hf", "fourth_percent": 26}, "nominal_atomic_percent": {"Ga": 4.05, "Hf": 10.53, "O": 59.51, "Sn": 6.48, "Zn": 19.43}, "method": "One cell of this glass, which learned potentials quenched from the melt and DFT then relaxed. One cell's values scatter about the glass's. Springs kept the hot anions from pairing. So fast a quench leaves more disorder than a real glass has, and the composition may really crystallise or unmix. VASP then calculated the cells in r²SCAN+rVV10 at one k-point, without spin. A cell counts as relaxed if no force is over 0.15 eV/Å. A learned potential proposes how the ions follow a strain or a field, and directions in which it slides are pinned. That can leave one cell's modulus a fifth too high. The moduli are Voigt's averages, an upper bound. Neighbours are counted within 1.32 times the cation's usual distance to its three nearest anions, and their means are over the cations. The mean bond length averages each kind of bond's median. The formation energy is from the elements' crystals and molecules, whose runs had their own cutoff and k-meshes, with no correction. The electrons' responses are plain r²SCAN's. The spectrum is of independent electrons on a finer mesh, with the empty bands raised by HSE06's shift. Tauc's line is fitted where α is 30,000 to 200,000 per cm, and no gap is given where it ends well below the cells' lowest transitions. The index is at 633 nm, from ε∞ in a finite field, with that spectrum's dispersion.", "check_against_measurements": {"summary": "Against measurements on dense films and bulk glasses of oxides and oxynitrides, this method's mean error, and its root-mean-square error in a change, were: density 1% low and 5% (45 cases); Young's modulus 18% low and 21% (29 cases); index 1% high and 3% (34 cases); dielectric constant κ 3% low and 37% (76 cases); Tauc gap 13% low and 23% (31 cases, and 1 with no value). Over amorphous materials of all sorts, they were 1% high and 2% for 50 bond lengths, and 1% high and 13% for 53 coordination numbers. No formation energy or thermal conductivity was compared.", "properties": {"density": {"bar": "met", "least_change_taken_as_resolved": "12%"}, "Young's modulus": {"bar": "missed, with an error in a change of 21% (23% among films), against a bar of 11% and 64% for predicting no change", "least_change_taken_as_resolved": "26%"}, "refractive index": {"bar": "missed, with an error in a change of 4.1% among films, against a bar of 3.5% and 19% for predicting no change", "least_change_taken_as_resolved": "7%"}, "dielectric constant κ": {"bar": "missed, with an error in a change of 37% (45% among films), against a bar of 15% and 90% for predicting no change", "least_change_taken_as_resolved": "57%"}, "mean bond length": {"bar": "missed, with an error in a change of 2.7% among films, against a bar of 2% and 22% for predicting no change", "least_change_taken_as_resolved": "4%"}, "mean coordination number": {"bar": "missed, with an error in a change of 13% (15% among films), against a bar of 10% and 69% for predicting no change", "least_change_taken_as_resolved": "17%"}}}, "atoms_in_the_cell": {"Ga": 4, "Hf": 10, "O": 59, "Sn": 7, "Zn": 19}, "density_g_per_cm3": 6.81, "youngs_modulus_gpa": 119.217, "mean_coordination": 4.9, "mean_bond_length_angstrom": 2.021, "formation_energy_ev_per_atom": -2.291, "bulk_modulus_gpa": 121.017, "shear_modulus_gpa": 44.623, "failures": [], "structure_from_the_learned_potential": {"cubic_cell_side_angstrom": 10.759, "positions_angstrom": {"Ga": [[3.413, 8.139, 8.309], [0.068, 9.684, 3.586], [3.789, 5.794, 6.142], [6.226, 0.061, 4.51]], "Hf": [[0.223, 9.137, 0.621], [10.608, 4.697, 5.64], [1.21, 1.426, 0.041], [5.566, 2.859, 6.5], [0.196, 3.726, 8.811], [9.286, 6.626, 8.787], [6.127, 8.091, 6.578], [9.815, 6.696, 3.086], [7.165, 1.405, 1.418], [3.703, 0.043, 1.63]], "O": [[10.636, 0.654, 4.197], [7.276, 10.207, 0.803], [7.49, 10.41, 8.851], [7.697, 0.597, 3.449], [0.305, 3.176, 0.148], [1.113, 3.961, 7.059], [6.995, 9.788, 5.835], [5.215, 1.489, 5.014], [10.517, 7.522, 7.206], [1.235, 9.319, 5.045], [2.674, 6.963, 7.044], [5.418, 7.039, 1.824], [6.225, 3.916, 8.306], [7.035, 7.307, 9.98], [2.193, 9.505, 8.335], [3.173, 0.569, 3.428], [3.222, 1.583, 0.329], [4.52, 1.538, 8.069], [8.095, 5.339, 2.557], [2.283, 0.985, 6.152], [6.31, 7.02, 4.801], [1.328, 3.774, 4.415], [6.056, 9.44, 3.221], [9.467, 4.886, 7.532], [8.58, 5.222, 10.464], [8.473, 7.684, 1.712], [4.078, 7.033, 9.698], [8.704, 2.574, 1.963], [7.863, 7.516, 7.414], [9.514, 3.143, 5.21], [9.972, 8.214, 9.822], [5.199, 6.295, 7.276], [1.785, 7.938, 0.038], [9.12, 6.013, 4.918], [0.269, 5.617, 9.463], [5.309, 1.398, 2.024], [4.417, 8.9, 5.394], [5.865, 4.883, 0.205], [6.774, 3.995, 5.519], [4.62, 9.463, 0.197], [9.779, 10.206, 1.967], [3.606, 6.237, 4.33], [10.018, 10.627, 7.385], [3.857, 3.96, 6.227], [7.233, 1.694, 7.017], [10.644, 0.062, 10.153], [9.209, 8.63, 4.152], [9.255, 2.622, 8.747], [0.389, 8.123, 2.43], [5.16, 8.961, 8.199], [3.443, 8.755, 2.504], [1.705, 10.487, 1.165], [0.2, 5.356, 2.013], [3.573, 3.79, 2.699], [2.787, 5.899, 1.433], [0.788, 6.276, 4.464], [6.939, 2.056, 10.352], [3.537, 4.353, 9.789], [1.613, 1.992, 8.916]], "Sn": [[6.355, 9.18, 9.95], [4.831, 7.832, 3.682], [8.022, 9.443, 2.592], [2.154, 5.165, 3.255], [7.179, 6.227, 0.984], [3.637, 7.681, 0.81], [5.129, 5.391, 9.109]], "Zn": [[0.445, 0.385, 5.972], [9.07, 7.783, 5.901], [4.092, 4.334, 0.967], [3.615, 2.541, 9.413], [7.301, 5.363, 4.378], [1.287, 7.618, 5.886], [8.202, 10.748, 6.865], [2.252, 2.857, 5.871], [3.0, 10.23, 4.982], [0.254, 9.145, 8.289], [9.215, 0.725, 9.119], [1.131, 6.062, 0.311], [7.707, 3.665, 9.632], [9.632, 4.073, 1.226], [4.183, 2.23, 3.518], [8.344, 3.32, 6.775], [6.295, 1.219, 8.753], [9.332, 1.916, 3.697], [2.818, 0.497, 7.921]]}}, "structure_relaxed_by_dft": {"cubic_cell_side_angstrom": 10.74, "positions_angstrom": {"Ga": [[3.394, 8.126, 8.303], [0.081, 9.676, 3.567], [3.776, 5.773, 6.134], [6.205, 0.058, 4.499]], "Hf": [[0.227, 9.137, 0.606], [10.582, 4.701, 5.639], [1.226, 1.444, 0.048], [5.547, 2.84, 6.49], [0.205, 3.739, 8.796], [9.247, 6.625, 8.78], [6.101, 8.075, 6.565], [9.801, 6.691, 3.085], [7.17, 1.398, 1.425], [3.712, 0.043, 1.623]], "O": [[10.627, 0.667, 4.182], [7.245, 10.178, 0.797], [7.496, 10.374, 8.83], [7.684, 0.595, 3.446], [0.325, 3.202, 0.147], [1.127, 3.979, 7.049], [6.99, 9.755, 5.809], [5.182, 1.47, 5.019], [10.49, 7.506, 7.194], [1.224, 9.306, 5.047], [2.66, 6.939, 7.045], [5.416, 7.029, 1.811], [6.221, 3.909, 8.287], [7.015, 7.272, 9.95], [2.178, 9.495, 8.328], [3.175, 0.546, 3.424], [3.24, 1.598, 0.33], [4.517, 1.53, 8.049], [8.107, 5.331, 2.552], [2.28, 0.978, 6.142], [6.298, 7.003, 4.789], [1.3, 3.77, 4.401], [6.033, 9.417, 3.207], [9.445, 4.889, 7.527], [8.566, 5.224, 10.436], [8.454, 7.664, 1.704], [4.093, 7.029, 9.688], [8.695, 2.579, 1.961], [7.837, 7.51, 7.404], [9.5, 3.131, 5.225], [9.938, 8.216, 9.808], [5.19, 6.284, 7.266], [1.783, 7.93, 0.024], [9.102, 6.013, 4.913], [0.269, 5.635, 9.434], [5.312, 1.402, 2.03], [4.402, 8.863, 5.393], [5.854, 4.851, 0.218], [6.757, 3.962, 5.489], [4.609, 9.45, 0.196], [9.748, 10.193, 1.945], [3.599, 6.216, 4.315], [9.994, 10.616, 7.374], [3.845, 3.938, 6.211], [7.214, 1.684, 7.007], [10.65, 0.075, 10.124], [9.198, 8.616, 4.138], [9.246, 2.626, 8.73], [0.395, 8.118, 2.415], [5.146, 8.959, 8.185], [3.431, 8.735, 2.5], [1.712, 10.485, 1.165], [0.218, 5.355, 2.018], [3.529, 3.76, 2.688], [2.794, 5.884, 1.426], [0.785, 6.269, 4.458], [6.948, 2.024, 10.33], [3.521, 4.362, 9.758], [1.616, 2.0, 8.897]], "Sn": [[6.349, 9.156, 9.928], [4.819, 7.806, 3.669], [8.001, 9.419, 2.589], [2.138, 5.158, 3.241], [7.164, 6.205, 0.985], [3.626, 7.662, 0.808], [5.129, 5.382, 9.103]], "Zn": [[0.441, 0.378, 5.962], [9.046, 7.793, 5.893], [4.075, 4.282, 0.96], [3.605, 2.548, 9.378], [7.294, 5.345, 4.38], [1.283, 7.606, 5.881], [8.189, 10.723, 6.845], [2.232, 2.843, 5.852], [2.994, 10.206, 4.987], [0.239, 9.132, 8.268], [9.191, 0.732, 9.119], [1.15, 6.038, 0.297], [7.705, 3.646, 9.62], [9.627, 4.075, 1.235], [4.166, 2.223, 3.52], [8.325, 3.315, 6.783], [6.285, 1.197, 8.733], [9.312, 1.924, 3.705], [2.811, 0.498, 7.911]]}}, "run_times": ["melt and quench on the learned potential PET-MAD-S 1.6 (with VASP's single points, to correct its pressure), 6 runs (99 to 101 atoms): 1,812 to 4,224 s each on 16 vCPUs (AMD EPYC, Intel Xeon).", "r²SCAN+rVV10 relaxation in VASP, 6 runs (99 to 101 atoms): 2,250 to 5,849 s each on 16 vCPUs (AMD EPYC, Intel Xeon).", "r²SCAN response to a field in VASP, 4 runs (99 to 101 atoms): 1,112 to 3,799 s each on 16 vCPUs (AMD EPYC, Intel Xeon).", "r²SCAN+rVV10 force constants in VASP, 4 runs (99 to 101 atoms): 1,991 to 2,959 s each on 16 vCPUs (AMD EPYC).", "r²SCAN+rVV10 elastic constants in VASP, 6 runs (99 to 101 atoms): 3,720 to 13,611 s each on 16 vCPUs (AMD EPYC, Intel Xeon).", "HSE06 levels in VASP, 4 runs (99 to 101 atoms): 244 to 346 s each on 16 vCPUs (AMD EPYC).", "r²SCAN optical spectrum in VASP, 4 runs (99 to 101 atoms): 2,354 to 3,292 s each on 16 vCPUs (AMD EPYC)."]}